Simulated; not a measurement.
{"formula": "Cs3CeU2Te6", "space_group": "C2/m", "property": "band gap", "method": {"name": "HSE06, without phonons or spin–orbit coupling", "program": "dft", "known_error": "We have no test on such magnets, and in our tests on four magnetic dioxides of actinides HSE06 missed the measured gap by 0.3 eV on average."}, "notes": ["The least direct gap is taken within one spin.", "Spin–orbit coupling, which is left out, splits the 5f bands of uranium, and may change this gap markedly.", "HSE06 with spin–orbit coupling isn't set up here for magnets.", "Coordinates of k are in the reciprocal axes of the conventional cell.", "The remaining notes are on the crystal's structure and ground state.", "r²SCAN leaves the 4f electron of trivalent Ce at the Fermi level, which can make an insulator a metal. A partly filled 4f shell has several states in r²SCAN, and a calculation can end in one that is up to 0.1 eV per atom above the lowest.", "A partly filled 5f shell has several states in r²SCAN, and a calculation can end in one that is up to 0.1 eV per atom above the lowest, with another gap and another ranking of the magnetic orders.", "The ground state's moments on uranium are the spins alone, without the orbital moments that spin–orbit coupling brings. The real moments on uranium, and their order, may be quite different, or they may vanish.", "The ground state's two gaps alone don't show whether spin–orbit coupling has inverted the bands.", "r²SCAN+rVV10 can choose the wrong magnetic order, or give one to a crystal that really has none."], "caution": "Some of these results are doubtful; see the notes after them.", "values": {"band_gap_eV": 0.84, "gap_type": "indirect", "valence_top_at": "Γ", "conduction_bottom_at": "zone-boundary point k = (0.5, 0.5, −0.5)", "least_direct_gap_eV": 1.16, "least_direct_gap_at": "zone-boundary point k = (0.5, 0.5, −0.5)", "band_gap_with_spin_orbit_eV": null}, "structure": {"cell": {"a": 8.069, "b": 13.975, "c": 9.264, "beta": 106.87}, "sites": [["Cs", "2a", 0, 0, 0], ["Cs", "4g", 0, 0.3343, 0], ["Ce", "2d", 0, 0.5, 0.5], ["U", "4h", 0, 0.1668, 0.5], ["Te", "4i", 0.2299, 0, 0.6963], ["Te", "8j", 0.2334, 0.3323, 0.6968]], "relaxed_in": "r²SCAN+rVV10", "starting_structure": "a calculated one from the Alexandria database"}, "ground_state": {"method": "r²SCAN+rVV10", "program": "dft", "energy_above_hull_meV_per_atom": 0, "band_gap_eV": 0.37, "band_gap_with_spin_orbit_eV": 0.2, "magnetic_order": "ferromagnetic", "kind_of_order_is_decided_in_this_method": false}, "notes_on_the_results": {"notes": ["Both edges belong to the majority spin.", "HSE06's state is the lower of two that were found with the d or f orbitals filled differently, by 6 meV per atom.", "The remaining notes are on the crystal's structure and ground state.", "The magnetic order is undecided, since the lowest states are too close to rank with confidence.", "The gap depends on the order: in r²SCAN+rVV10 and on the same k-points, another state, with opposed spins and no net moment, has a gap that is 0.06 eV wider.", "The magnetic order is in doubt, since the runs that ranked the orders may have filled the orbitals differently."]}, "run_times": {"this_property": ["HSE06 single point with band energies, 2 runs (12 atoms, 18 k-points, bands at 5 k-points, spin-polarised): 16 to 76 min each on 16 vCPUs (Intel Xeon).", "PBEsol+U single point, 2 runs (12 atoms, 8 k-points, spin-polarised): 47 s to 6.3 min each on 4 vCPUs (Intel Xeon).", "PBEsol+U search for the lowest filling of the orbitals (12 atoms, 8 k-points, spin-polarised, light settings): 2.1 min on 4 vCPUs (Intel Xeon).", "Together these used 25 vCPU-hours."]}}